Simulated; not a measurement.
{"formula": "Y3Al5O12", "space_group": "Ia-3d", "property": "a dopant's or impurity's charge states, levels and formation energy", "of": {"defect": "interstitial B"}, "series": ["Guests between the atoms in Y3Al5O12 (Ia-3d)", "B between the atoms in different crystals"], "results": {"r²SCAN": {"method": {"name": "r²SCAN supercell at one k-point, searched from several starting structures in PBEsol, corrected for its size, and set against HSE06's band edges, with the energies of the states that are stable or nearly so from a larger supercell of 160 atoms", "program": "VASP 6.6.1 for the supercells and the alignment of the band edges, and our DFT code for the host's permittivities, gap in HSE06 and competing phases, with our own scripts for the search, the relaxations and the size correction", "known_error": "As it's run here, against 10 measured levels of interstitials (all in Si or Ge), this method was 0.08 eV off on average, or 7% of the gap (18% at worst), where guessing mid-gap is 27% off. Any that it didn't find in the gap (2) count as at its edge. That passed our mark. The tests of the method as it's run here weren't blind: the calculation, and our rules for which values count, were refined after results on those cases had been seen, though nothing was fitted to them. Formation energies were checked only for 8 interstitial 3d metals in Si, and were 0.43 eV (16%) from measured ones on average, and mostly too low.", "formation_energies": "They are VASP's, all lowered by 0.14 eV, which is our DFT code's difference from it on single points at a charge of +3, each with its own elements. That is because VASP's PAW files here are lighter. At a charge of −2 the shifted energy still lies about 0.11 eV below our DFT code's."}, "values": {"host_band_gap_in_HSE06_eV": 6.25, "stable_charges": null, "transition_levels": [{"charges": "+3/+1", "above_valence_band_eV": 4.51, "below_conduction_band_eV": 1.75}, {"charges": "+1/0", "above_valence_band_eV": 5.31, "below_conduction_band_eV": 0.94}, {"charges": "0/-1", "above_valence_band_eV": null, "below_conduction_band_eV": null}, {"charges": "-1/-2", "above_valence_band_eV": null, "below_conduction_band_eV": null}, {"charges": "-2/-3", "above_valence_band_eV": 6.05, "below_conduction_band_eV": 0.2}], "formation_energy_with_fermi_level_at_valence_band_top_eV": {"+3": -8.08, "+2": -3.31, "+1": 0.93, "0": 6.24, "-1": null, "-2": 17.11, "-3": 23.17}, "formation_energy_with_fermi_level_in_mid_gap_eV": 1.3, "growth_for_these_energies": {"favours_the_defect": "most", "chemical_potentials_from_elements_at_0_K_eV": {"B": -0.09}, "in_equilibrium_with": ["solid YB₄ from the Materials Project", "solid B₆O from the Materials Project", "solid Al₂O₃ from the Materials Project"]}, "unpaired_electrons": {"+3": 0, "+1": 0, "0": 1, "-1": 0, "-2": 1, "-3": 0}, "capture_of_a_carrier": {"charge_before": 1, "captures": "hole", "zero_phonon_line_eV": 4.24, "relaxation_energy_eV": 2.69, "mean_phonon_energy_meV": 68, "huang_rhys_factor": 39.6, "classical_barrier_to_nonradiative_capture_eV": 0.23, "emission_peak_if_radiative_eV": 1.56, "emission_width_at_300_K_eV": 1.08}}, "bader_charges": {"method": "Bader's partition of r²SCAN's density in our DFT code, on VASP's structures and spins, in units of e. They are usually much smaller than formal charges.", "by_the_cell's_charge": {"+3": {"guest": 2.4, "nearest_neighbours": [{"element": "O", "count": 4, "mean_charge": -1.67, "in_the_perfect_crystal": -1.64}]}, "+1": {"guest": 0.86, "nearest_neighbours": [{"element": "O", "count": 2, "mean_charge": -1.67, "in_the_perfect_crystal": -1.64}]}, "0": {"guest": 0.37, "nearest_neighbours": [{"element": "O", "count": 2, "mean_charge": -1.69, "in_the_perfect_crystal": -1.64}]}, "−2": {"guest": -1.08, "nearest_neighbours": [{"element": "O", "count": 1, "mean_charge": -1.67, "in_the_perfect_crystal": -1.64}]}, "−3": {"guest": -1.57, "nearest_neighbours": [{"element": "O", "count": 1, "mean_charge": -1.65, "in_the_perfect_crystal": -1.64}]}}}, "second_code": {"method": "Our DFT code repeated the stable states in r²SCAN as single points on VASP's structures and spins, with its own PAW files and its own energies of the elements. It then searched each for a lower electronic state, with the spin free and the atoms held. The structures, the band edges, any change in a larger supercell and any hydrogen-like estimate are taken from the first calculation, so those aren't checked.", "levels_above_valence_band": {"(+3/+1)": {"VASP_eV": 4.51, "dft_eV": 4.54, "difference_as_percent_of_the_gap": 0.6}, "(+1/0)": {"VASP_eV": 5.31, "dft_eV": 5.33, "difference_as_percent_of_the_gap": 0.2}, "(−2/−3)": {"VASP_eV": 6.05, "dft_eV": 6.03, "difference_as_percent_of_the_gap": -0.4}}, "formation_energy_from_the_elements_in_mid_gap": {"VASP_eV": 1.35, "dft_eV": 1.21, "difference_as_percent": -10.6}, "search_by_charge": {"+3": "It found no state more than 0.05 eV lower.", "+1": "It found no state more than 0.05 eV lower.", "0": "It found no state more than 0.05 eV lower.", "−2": "It found no state more than 0.05 eV lower.", "−3": "It found no state more than 0.05 eV lower."}}, "g0w0": {"method": "Our DFT code ran G₀W₀ from r²SCAN, without spin–orbit coupling, on the host's own cell, with a k-mesh of 2×2×2, and on the defect's closed shells, with the supercell's 80 sites and one k-point. A closed shell's quasiparticle gives the level with the atoms held, and our own code corrects that for the cell's size, taking its charge as a point. VASP's energy of the relaxation that follows is added where an electron leaves, and subtracted where one arrives. A level that takes several electrons at once is the mean of its steps. These levels weren't converged in the cell's size or checked against measurements, and a d or f level can depend strongly on the functional from which G₀W₀ starts.", "host's_gap_eV": 7.38, "levels": {"(+1/0)": {"r²SCAN's_level_as_percent_of_HSE06's_gap": 85, "G₀W₀'s_level_above_its_valence_band_eV": 6.19, "as_percent_of_its_gap": 84, "steps": [{"from_charge": 1, "to_charge": 0, "G₀W₀'s_level_with_the_atoms_held_eV": 7.13, "r²SCAN's_relaxation_energy_eV": 0.87, "change_in_a_larger_supercell_eV": -0.07}]}, "(−2/−3)": {"r²SCAN's_level_as_percent_of_HSE06's_gap": 97, "G₀W₀'s_level_above_its_valence_band_eV": 6.62, "as_percent_of_its_gap": 90, "steps": [{"from_charge": -3, "to_charge": -2, "G₀W₀'s_level_with_the_atoms_held_eV": 5.75, "r²SCAN's_relaxation_energy_eV": 0.99, "change_in_a_larger_supercell_eV": -0.11}]}}}}, "HSE06": {"method": {"name": "HSE06 supercell at one k-point, with the atoms relaxed from where r²SCAN left them after a search in PBEsol, and corrected for its size, with r²SCAN's changes of energy in a larger supercell of 160 atoms", "program": "Our DFT code, after the semilocal runs in VASP 6.6.1, with our own scripts for the search, the relaxations and the size correction", "known_error": "As it's run here, against 9 measured levels of interstitials (all in Si or Ge), this method was 0.13 eV off on average, or 12% of the gap (28% at worst), where guessing mid-gap is 26% off. Any that it didn't find in the gap (2) count as at its edge. That missed our pass mark, since it lacked over a fifth of the levels. It gave no value for 1 more. The tests of the method as it's run here weren't blind: the calculation, and our rules for which values count, were refined after results on those cases had been seen, though nothing was fitted to them."}, "values": {"host_band_gap_eV": 6.28, "stable_charges": null, "transition_levels": [{"charges": "+3/+1", "above_valence_band_eV": 4.61, "below_conduction_band_eV": 1.67}, {"charges": "+1/0", "above_valence_band_eV": 5.39, "below_conduction_band_eV": 0.89}, {"charges": "0/-2", "above_valence_band_eV": null, "below_conduction_band_eV": null}, {"charges": "-2/-3", "above_valence_band_eV": 5.96, "below_conduction_band_eV": 0.33}]}}, "DD-RSH-CAM": {"method": {"name": "DD-RSH-CAM supercell at one k-point, with the atoms relaxed from where r²SCAN left them after a search in PBEsol, and corrected for its size, with r²SCAN's changes of energy in a larger supercell of 160 atoms", "program": "Our DFT code, after the semilocal runs in VASP 6.6.1, with our own scripts for the search, the relaxations and the size correction", "known_error": "As it's run here, against 9 measured levels of interstitials (all in Si or Ge), this method was 0.23 eV off on average, or 20% of the gap (54% at worst), and mostly too high, where guessing mid-gap is 26% off. Any that it didn't find in the gap (2) count as at its edge. That missed our pass mark, since it lacked over a fifth of the levels. It gave no value for 1 more. The tests of the method as it's run here weren't blind: the calculation, and our rules for which values count, were refined after results on those cases had been seen, though nothing was fitted to them."}, "values": {"host_band_gap_eV": 8.08, "stable_charges": null, "transition_levels": [{"charges": "+3/+1", "above_valence_band_eV": 5.92, "below_conduction_band_eV": 2.16}, {"charges": "+1/-2", "above_valence_band_eV": null, "below_conduction_band_eV": null}, {"charges": "-2/-3", "above_valence_band_eV": 7.26, "below_conduction_band_eV": 0.81}]}}}, "formation_energy_from_the_elements_in_mid_gap": {"about": "The guest comes from its element at 0 K, and any atom that it replaces returns to its own, so no compound limits their chemical potentials. The Fermi level is in the middle of HSE06's gap, and each method has its own lowest charge there. The elements have r²SCAN's structures and magnetic orders in each method, but for weak moments and moves worth under 0.05 eV, and any change that r²SCAN found in a larger supercell is added in each. Unless it's noted otherwise, the r²SCAN and rev-vdW-DF2 values are VASP's, shifted by our DFT code's difference from it on single points in r²SCAN. The HSE06 value comes from the same code and supercells as its levels, with no dispersion forces. The rev-vdW-DF2 value comes from single points in VASP on r²SCAN's structures and spins, at each charge within 0.5 eV of the lowest in r²SCAN. HSE06's and rev-vdW-DF2's formation energies haven't been checked against measurements.", "r²SCAN": {"program": "VASP, shifted towards our DFT code", "charge": 3, "energy_eV": 1.21}, "HSE06": {"program": "our DFT code", "charge": 3, "energy_eV": 0.99, "by_charge_with_fermi_level_at_valence_band_top_eV": {"+3": -8.44, "+1": 0.79, "0": 6.18}}, "rev-vdW-DF2": {"program": "VASP, shifted towards our DFT code", "charge": 3, "energy_eV": 1.42}, "agreement": {"on_the_sign": "they agree", "spread_eV": 0.43, "spread_as_percent_of_the_mean_size": 36}}, "explaining_quantities": {"about": "These are for the first supercell, and the charges that came out stable, except those whose energy is only an estimate. Each functional relaxes from the last one's structure, and stops once it's predicted to gain under 8 meV more (16 in r²SCAN, after its first step), so distances may be a few hundredths of an Å off its own minimum, or still the last one's. One k-point can split bonds that should be equal, by as much as 6% for a soft centre in a narrow gap, and so a splitting of that size doesn't show a real distortion. A guest's move off its site may be false too. Orbitals are Kohn–Sham ones at the supercell's one k-point, which misses the band edges, and count from that functional's own valence-band top with no correction for the cell's charge, so they aren't transition levels. The nearest atoms needn't all be bonded.", "host_band_edges_on_r²SCAN's_structure_with_the_mean_potentials_aligned": {"r²SCAN": {"valence_band_top_eV": 0.0, "conduction_band_bottom_eV": 5.12}, "HSE06": {"valence_band_top_eV": -0.83, "conduction_band_bottom_eV": 5.42}}, "host_static_permittivity_in_r²SCAN_principal_values": [11.2, 11.2, 11.2], "r²SCAN": {"moments_and_shares": "within VASP's atomic spheres", "by_charge": {"+3": {"is_settled": false, "nearest_atoms_Å": {"O": [1.47, 1.47, 1.48, 1.53]}, "largest_move_of_a_host_atom_Å": 0.53, "the_cell's_moment_μB": 0, "highest_filled_orbital": {"eV": -0.13, "percent_on_the_guest": 0}, "lowest_empty_orbital": {"eV": 5.26, "percent_on_the_guest": 0}}, "+1": {"is_settled": false, "nearest_atoms_Å": {"O": [1.37, 1.46], "Al": [1.98, 2.44]}, "largest_move_of_a_host_atom_Å": 0.53, "the_cell's_moment_μB": 0, "highest_filled_orbital": {"eV": 2.28, "percent_on_the_guest": 33}, "lowest_empty_orbital": {"eV": 5.21, "percent_on_the_guest": 13}}, "0": {"is_settled": false, "nearest_atoms_Å": {"O": [1.4, 1.55], "Al": [1.93], "Y": [2.52]}, "largest_move_of_a_host_atom_Å": 0.56, "the_cell's_moment_μB": 1, "moment_on_the_guest_μB": 0.25, "highest_filled_orbital": {"eV": 4.11, "percent_on_the_guest": 36}, "lowest_empty_orbital": {"eV": 5.18, "percent_on_the_guest": 11}}, "-2": {"is_settled": false, "nearest_atoms_Å": {"O": [1.49], "Al": [1.98, 2.06], "Y": [2.43]}, "largest_move_of_a_host_atom_Å": 1.69, "the_cell's_moment_μB": 1, "moment_on_the_guest_μB": 0.28, "highest_filled_orbital": {"eV": 3.37, "percent_on_the_guest": 34}, "lowest_empty_orbital": {"eV": 4.94, "percent_on_the_guest": 27}}, "-3": {"is_settled": false, "nearest_atoms_Å": {"O": [1.55], "Al": [1.95, 2.0], "Y": [2.28]}, "largest_move_of_a_host_atom_Å": 1.7, "the_cell's_moment_μB": 0, "highest_filled_orbital": {"eV": 4.17, "percent_on_the_guest": 31}, "lowest_empty_orbital": {"eV": 5.48, "percent_on_the_guest": 0}}}}, "HSE06": {"moments_and_shares": "Hirshfeld's and Voronoi's, in our DFT code", "by_charge": {"+3": {"is_settled": false, "nearest_atoms_Å": {"O": [1.46, 1.47, 1.48, 1.52]}, "largest_move_of_a_host_atom_Å": 0.53, "the_cell's_moment_μB": 0, "highest_filled_orbital": {"eV": -0.14, "percent_on_the_guest": 0}, "lowest_empty_orbital": {"eV": 6.45, "percent_on_the_guest": 0}}, "+1": {"is_settled": false, "nearest_atoms_Å": {"O": [1.36, 1.45], "Al": [2.0, 2.45]}, "largest_move_of_a_host_atom_Å": 0.53, "the_cell's_moment_μB": 0, "highest_filled_orbital": {"eV": 2.54, "percent_on_the_guest": 38}, "lowest_empty_orbital": {"eV": 6.39, "percent_on_the_guest": 14}}, "0": {"is_settled": false, "nearest_atoms_Å": {"O": [1.4, 1.55], "Al": [1.94], "Y": [2.52]}, "largest_move_of_a_host_atom_Å": 0.56, "the_cell's_moment_μB": 1, "moment_on_the_guest_μB": 0.33, "highest_filled_orbital": {"eV": 4.71, "percent_on_the_guest": 40}, "lowest_empty_orbital": {"eV": 6.34, "percent_on_the_guest": 16}}, "-2": {"is_settled": false, "nearest_atoms_Å": {"O": [1.48], "Al": [1.99, 2.06], "Y": [2.44]}, "largest_move_of_a_host_atom_Å": 1.7, "the_cell's_moment_μB": 1, "moment_on_the_guest_μB": 0.39, "highest_filled_orbital": {"eV": 3.74, "percent_on_the_guest": 41}, "lowest_empty_orbital": {"eV": 5.99}}, "-3": {"is_settled": false, "nearest_atoms_Å": {"O": [1.54], "Al": [1.95, 2.0], "Y": [2.29]}, "largest_move_of_a_host_atom_Å": 1.72, "the_cell's_moment_μB": 0, "highest_filled_orbital": {"eV": 4.59, "percent_on_the_guest": 44}, "lowest_empty_orbital": {"eV": 6.65, "percent_on_the_guest": 0}}}}, "DD-RSH-CAM": {"moments_and_shares": "Hirshfeld's and Voronoi's, in our DFT code", "by_charge": {"+3": {"is_settled": false, "nearest_atoms_Å": {"O": [1.45, 1.46, 1.46, 1.5]}, "largest_move_of_a_host_atom_Å": 0.55, "the_cell's_moment_μB": 0, "highest_filled_orbital": {"eV": -0.13, "percent_on_the_guest": 0}, "lowest_empty_orbital": {"eV": 8.28, "percent_on_the_guest": 0}}, "+1": {"is_settled": false, "nearest_atoms_Å": {"O": [1.35, 1.43], "Al": [2.0, 2.47]}, "largest_move_of_a_host_atom_Å": 0.56, "the_cell's_moment_μB": 0, "highest_filled_orbital": {"eV": 2.92, "percent_on_the_guest": 40}, "lowest_empty_orbital": {"eV": 8.25, "percent_on_the_guest": 10}}, "-2": {"is_settled": false, "nearest_atoms_Å": {"O": [1.47], "Al": [1.99, 2.06], "Y": [2.45]}, "largest_move_of_a_host_atom_Å": 1.69, "the_cell's_moment_μB": 1, "moment_on_the_guest_μB": 0.39, "highest_filled_orbital": {"eV": 4.34, "percent_on_the_guest": 42}, "lowest_empty_orbital": {"eV": 7.87, "percent_on_the_guest": 38}}, "-3": {"is_settled": false, "nearest_atoms_Å": {"O": [1.54], "Al": [1.96, 2.01], "Y": [2.29]}, "largest_move_of_a_host_atom_Å": 1.72, "the_cell's_moment_μB": 0, "highest_filled_orbital": {"eV": 5.26, "percent_on_the_guest": 44}, "lowest_empty_orbital": {"eV": 8.47, "percent_on_the_guest": 0}}}}}, "structure": {"host": {"relaxed_in": "r²SCAN", "relaxed_by": "our DFT code", "cell": {"a": 12.01}, "sites": [["Y", "24c", 0.125, 0, 0.25], ["Al", "16a", 0, 0, 0], ["Al", "24d", 0.375, 0, 0.25], ["O", "96h", 0.0307, 0.0504, 0.649]], "starting_structure": "a measured one from the Crystallography Open Database"}, "defect_in_r²SCAN": {"supercell_vectors_Å": [[6.005, 6.005, -6.005], [6.005, 6.005, 6.005], [6.005, -6.005, -6.005]], "the_16_nearest_atoms_from_the_guest_by_charge_Å": {"+3, not settled": [["O", 1.03, -0.96, -0.42], ["O", -0.75, 0.61, -1.11], ["O", -0.9, -0.67, 0.97], ["O", 0.42, 1.27, 0.74], ["Al", -1.62, 1.37, 0.64], ["Al", 0.14, -2.14, 0.67], ["Y", 2.0, 1.37, -1.04], ["Al", 1.7, 1.05, 2.04], ["Al", -1.37, -0.41, -2.49], ["O", 2.95, 0.56, 0.9], ["O", -3.17, 0.58, 0.22], ["O", -1.03, -3.12, -0.08], ["O", 1.04, -0.11, 3.17], ["O", -0.1, -1.48, -3.04], ["O", 1.35, -2.54, 1.8], ["O", -1.65, 3.01, -0.04]], "+1, not settled": [["O", -0.12, 0.16, -1.35], ["O", 1.19, 0.49, 0.68], ["Al", -1.21, -1.53, 0.35], ["Al", 0.32, 1.82, 1.6], ["O", -0.74, 2.36, 0.29], ["O", 0.08, -2.18, 1.42], ["Al", -1.07, 1.86, -1.57], ["Y", 2.12, 0.26, -1.7], ["Al", 1.88, -1.44, 1.59], ["O", -2.44, -0.78, 1.34], ["O", 2.43, -1.61, -0.23], ["O", -0.76, 1.14, 2.78], ["O", -1.69, -2.47, -1.04], ["O", 0.75, 2.22, -2.17], ["O", -2.81, 1.31, -0.88], ["Y", -1.08, -1.28, -2.92]], "0, not settled": [["O", -1.26, -0.34, -0.49], ["O", 0.8, 1.16, -0.64], ["Al", 0.44, -1.21, 1.44], ["Y", -1.53, 1.95, -0.42], ["Al", 1.64, 0.22, -1.95], ["O", 1.63, -0.02, 2.06], ["Al", 1.68, 1.78, 1.24], ["O", 0.4, -0.84, -2.61], ["Al", -1.45, -1.17, -2.08], ["O", -0.08, 2.45, 1.5], ["O", 1.39, -2.49, 0.64], ["O", -0.94, -1.84, 2.34], ["Y", -2.76, -1.16, 1.06], ["O", -2.58, 1.23, 1.51], ["O", 2.88, -0.86, -1.32], ["O", -2.09, 0.66, -2.46]], "-2, not settled": [["O", 0.14, -0.87, -1.19], ["Al", 0.71, -1.0, 1.56], ["Al", 0.68, 0.84, -1.75], ["Y", 0.65, 1.99, 1.25], ["Y", -2.38, 0.67, -0.2], ["O", -1.11, 1.28, -2.21], ["O", 2.49, 0.06, -1.38], ["O", -2.04, -1.94, -0.47], ["O", 1.91, -2.09, 0.81], ["O", 1.09, 2.51, -1.18], ["O", 1.36, 0.21, 2.66], ["O", -1.68, 1.82, 1.7], ["O", -0.52, -2.18, 2.06], ["Al", -0.79, -2.42, -1.72], ["O", -2.93, -0.62, 1.68], ["Y", 2.06, -2.3, -1.58]], "-3, not settled": [["O", 0.1, -0.96, -1.22], ["Al", 0.7, -1.02, 1.5], ["Al", 0.71, 0.76, -1.71], ["Y", 0.61, 1.85, 1.19], ["Y", -2.34, 0.57, -0.19], ["O", -1.1, 1.21, -2.25], ["O", 2.51, -0.06, -1.44], ["O", -2.08, -2.03, -0.48], ["O", 1.11, 2.46, -1.22], ["O", 1.89, -2.18, 0.79], ["O", 1.35, 0.12, 2.68], ["O", -1.73, 1.78, 1.73], ["O", -0.52, -2.23, 2.04], ["Al", -0.81, -2.48, -1.73], ["O", -2.96, -0.7, 1.69], ["Y", 2.03, -2.36, -1.59]]}}}, "notes": {"on all the methods": ["Charges from +3 to −3 were calculated, in a supercell of 80 atoms whose images lie 10.4 Å apart. There, at one mean-value k-point, away from Γ, VASP relaxed 132 defect structures with PBEsol, and then, with r²SCAN, the best at each charge that the defect held. A relaxation stops, often at its first step in the second functional, once it is predicted to gain under 4 meV more in the first or 8 meV in the second (16 after its first step), and that gain is counted. One that runs out of steps may have up to 50 meV left. The size correction (after Kumagai and Oba) uses a static permittivity of 11.2. Of the structures in PBEsol, 72 began from random places, at charges of +3, +1, 0, −1, −2 and −3, and 13 of these came to no usable end. Where PBEsol left other forms near the best there, the lowest few were relaxed in r²SCAN too. Last, eight in PBEsol began from the best structure of a nearby charge. That stage, with its finds carried to nearby charges, lowered the first supercell's own state by 0.93 eV at +2, 0.08 eV at +1, 0.37 eV at −1, 0.46 eV at −2 and 0.52 eV at −3.", "Only its likeliest places and some random ones were calculated, so a lower one may have been missed.", "A guest that takes a host atom's site, and leaves that atom between the others, can count as this defect too, but the search often misses such forms. The values aren't compared with those of the two as separate defects, which may cost less.", "At a charge of −2 and −3 it has in effect taken one O's site in the first supercell, so the atom without a site is the host's.", "Only the nearest neighbours are listed, so longer bonds may be left out.", "Every value leaves out spin–orbit coupling, which in r²SCAN hardly changes the host's gap.", "The host was relaxed with its symmetry kept. On a coarser k-mesh that both codes took, VASP's gap with the supercell's PAW files differs from our DFT code's in HSE06 by +0.012 eV (+0.2%).", "DD-RSH-CAM's share of exact exchange comes from the electronic permittivity in r²SCAN, and wasn't made self-consistent. Fitted to the screening in the random-phase approximation on r²SCAN's bands, its inverse range is 1.45 Å⁻¹.", "The search can still miss a lower structure. In 91 settled defects of a random sample, twelve further random starting structures at each charge that they held lowered the least energy at some Fermi level by over 0.1 eV in 11, in r²SCAN's first supercell. The median of those falls was 0.4 eV (17% of the gap), and the largest 1.9 eV. Counting unstable charges too, 27 of 424 states fell by over 0.1 eV. This record's values include no such further random structures.", "At a charge of +1, −1 and −2, the stage with random starts replaced the search's earlier state, for a gain of under 0.5 eV. That earlier state didn't go on to any larger supercell or hybrid, where it could be the lower. ", "To scale any error here, 0.1 eV is 1.6% of this crystal's gap in HSE06. The tests and other runs of ours that the methods' notes cite mostly used earlier builds of the programs."], "on r²SCAN": ["Aligned by the mean electrostatic potential, HSE06's valence-band top lies 0.83 eV below r²SCAN's, and its conduction-band bottom 0.31 eV above r²SCAN's, whose gap is 5.12 eV with the supercell's settings. Unless it is said below, a deep level stays put while those edges move, so its depth changes by that edge's shift.", "With r²SCAN, VASP also relaxed the states that are stable or nearly so in a larger supercell, of 160 atoms whose images lie 12.0 Å apart, and corrected them likewise. That changed their energies by −0.01 eV at +3, +0.08 eV at +2, −0.04 eV at +1, −0.11 eV at 0, −0.07 eV at −1, −0.11 eV at −2 and −0.22 eV at −3. The results include those changes, while the structures and the relaxation that follows a capture are the first cell's. Any other charge takes the change of the nearest one that was repeated. Counting from the valence-band top, the first cell alone gave (+3/+1) at 4.52 eV; (+1/0) at 5.38 eV; (0/−2) at 5.43 eV; (−2/−3) at 6.16 eV. Not all of that is settled. A still larger cell might move (−2/−3) by up to as much again, either way.", "The level (+3/+1) takes more than one electron at once (negative U), and there the charge +2 lies 0.26 eV higher.", "At a charge of +3, it has 4 O at 1.47 to 1.53 Å. At a charge of +1, it has 2 O at 1.37 to 1.46 Å. At a charge of 0, with one unpaired electron and 62% of the atoms' spin on one B and one Y, it has 2 O at 1.40 to 1.55 Å. At a charge of −2, with one unpaired electron and 70% of the atoms' spin on one B and one Y, it has 1 O at 1.49 Å, and 2 O atoms have moved 1.3 to 1.7 Å away from it. At a charge of −3, it has 1 O at 1.55 Å, and 2 O atoms have moved 1.4 to 1.7 Å away from it.", "At a charge of −1 it or the atoms near it can rearrange, but the best such structure that was found misses being stable by 0.16 eV where it comes nearest: it has 1 O at 1.35 Å, and one O atom has moved 1.4 Å away from it.", "From its element at 0 K, whatever else that would form, it costs 0.09 eV less.", "At a charge of +1 the defect can capture a hole from the valence-band top, which frees 4.24 eV. The atoms then move, by 5.0 amu^½ Å in mass-weighted distance, and give 2.69 eV to phonons, so the emission peaks at 1.56 eV. Of that relaxation, 0.44 eV is the correction for the cell's size, mostly for the ions' polarisation beyond it. The motion and its forces are only those within the cell. By the forces that set off that motion, the phonons' mean energy is 68 meV, and so the Huang–Rhys factor is 40. That makes the band 1.00 eV wide at half its height in the cold, and 1.08 eV at 300 K. The two states' parabolas cross 0.23 eV up, which is the classical barrier to capture without light. Any error in HSE06's gap passes into these energies. This capture is at the level (+2/+1), 4.24 eV above the valence-band top and 2.01 eV below the conduction-band bottom. That isn't among the levels above, since the state at a charge of +2 misses being stable by 0.26 eV where it comes nearest. In that state, with one unpaired electron and 52% of the atoms' spin on one B, it has 3 O at 1.43 to 1.48 Å. Stiff modes rule the phonons' mean energy, so the Huang–Rhys factor is a lower bound. The hole is taken from its band's edge, though by this method it first traps itself in this crystal, by 0.66 eV, which would lower the zero-phonon line by as much. In our tests of an earlier version of this method in GaN, emission peaks were 0.15 to 0.9 eV too low, or 4 to 26% of its gap.", "That near the conduction-band bottom, and at so high a charge, (−2/−3) may not lie in the gap at all, given the error of the correction for the cell's size.", "The closed shell at a charge of −1 came out unstable beside a stable open one, from whose structure it may not have been started. So a lower form or spin of it may have been missed, and its energy and levels aren't settled.", "These numbers aren't settled, and are only for information. The charges that came out stable are +3, +1, 0, −2 and −3. With the Fermi level at the valence-band top, the formation energy came out at 11.84 eV at a charge of −1. Counted from the valence-band top, the runs put the level (0/−2) at 5.43 eV.", "O₂ is taken as no richer than at 1000 K and 1 bar, and all else is at 0 K. With the Fermi level less than 2.69 eV above the valence-band top its energy is below zero, so it would form until it had pushed the Fermi level back.", "The size correction reaches 1.9 eV in the first supercell, so the energy at a charge of +3 is less sure. The level (−2/−3) lies inside r²SCAN's own conduction band, and would leave the gap if it moved with that edge to HSE06's. By this method, the last electron at a charge of −3 is bound hardly more deeply, if at all, than one that traps itself in the perfect crystal, which gains perhaps 0.25 eV with its self-interaction avoided. So it may belong or pass to the host, and that charge may not be stable. HSE06 often makes so wide a gap too narrow, by a few tenths of an eV or, in the widest, by over 2 eV, so levels may lie further from one edge or both than is given, and one just inside the true gap may be missed. The edges' error also passes into the formation energies of charged states, and of those with a shallow or localised carrier.", "The chemical potentials rest on energies at 0 K in r²SCAN, by our DFT code, of the elements, the host and any competing phases, each relaxed within its symmetry and searched for lower magnetic states in small cells. Those phases were picked from lists of known and predicted crystals by earlier calculations and learned potentials' estimates, so one may have been missed. Unmeasured cells that seem to be only the host with a little of the guest weren't counted."], "on HSE06": ["Our DFT code then relaxed the perfect cell and nine of the defect's structures in HSE06, on the same lattice. The perfect cell's atoms moved by up to 0.01 Å, which gained 0.02 eV, and the defect's structures were given the same moves beforehand. The valence-band top and the gap of 6.28 eV are HSE06's by our DFT code for the crystal's own cell, whose atoms were relaxed likewise, but on a k-mesh and with its symmetry kept. That widened the gap by 0.03 eV.", "The study in r²SCAN has these doubts. The closed shell at a charge of −1 came out unstable beside a stable open one, from whose structure it may not have been started. So a lower form or spin of it may have been missed, and its energy and levels aren't settled. The hybrid started only from its structures, so a level beside a charge of −1 isn't settled here either.", "At each structure's end our DFT code searched for a lower electronic state, with the net spin free. The atoms were held in that search, so it can miss a state that is lower only once they have moved. For the states that count it found none more than 0.03 eV lower.", "With r²SCAN, VASP also relaxed the states that are stable or nearly so in a larger supercell, of 160 atoms whose images lie 12.0 Å apart, and corrected them likewise. That changed their energies by −0.01 eV at +3, +0.08 eV at +2, −0.04 eV at +1, −0.11 eV at 0, −0.07 eV at −1, −0.11 eV at −2 and −0.22 eV at −3. HSE06 wasn't run in that cell, and its energies at those charges are given the same changes. A still larger cell might move a level by up to as much again, either way. Any other charge takes the change of the nearest one that was repeated.", "As the Fermi level rises through the gap, the defect's charge seems to go from +3 to +1, then 0, then −2, then −3. (+3/+1) lies 4.61 eV above the valence-band top and 1.67 eV below the conduction-band bottom. It takes more than one electron at once (negative U), and there the charge +2 lies 0.42 eV higher. (+1/0) lies 5.39 eV above the valence-band top and 0.89 eV below the conduction-band bottom. (0/−2) isn't settled, and came out 5.44 eV above the valence-band top and 0.84 eV below the conduction-band bottom. It takes more than one electron at once (negative U), and there the charge −1 lies 0.17 eV higher. (−2/−3) lies 5.96 eV above the valence-band top and 0.33 eV below the conduction-band bottom.", "Counting from the valence-band top, the study from r²SCAN's energies, in HSE06's gap of 6.25 eV on r²SCAN's structure, has (+3/+1) at 4.51 eV; (+1/0) at 5.31 eV; (0/−2) at 5.44 eV; (−2/−3) at 6.06 eV. Not all of that study's levels are settled.", "At a charge of +3, it has 4 O at 1.46 to 1.52 Å. At a charge of +1, it has 2 O at 1.36 to 1.45 Å. At a charge of 0, with one unpaired electron and 32% of the atoms' spin on one B, it has 2 O at 1.40 to 1.55 Å. At a charge of −2, with one unpaired electron and 54% of the atoms' spin on one B and one Y, it has 1 O at 1.48 Å, and 2 O atoms have moved 1.3 to 1.7 Å away from it. At a charge of −3, it has 1 O at 1.54 Å, and 2 O atoms have moved 1.4 to 1.7 Å away from it.", "At a charge of −1 it can rearrange, but the best such structure that was found misses being stable by 0.17 eV where it comes nearest: it has 1 O at 1.35 Å, and one O atom has moved 1.4 Å away from it.", "The defect's own relaxation in HSE06 gained 0.02 eV at +3, 0.01 eV at +2, 0.02 eV at +1, 0.01 eV at 0, 0.01 eV at −1, 0.01 eV at −2 and 0.02 eV at −3.", "The following capture's numbers are only for information, and aren't settled, since one of its two states isn't counted as stable. At a charge of +1 the defect can capture a hole from the valence-band top, which frees 4.19 eV. The atoms then move, by 5.0 amu^½ Å in mass-weighted distance, and give 2.79 eV to phonons, so the emission peaks at 1.41 eV. Of that relaxation, 0.46 eV is the correction for the cell's size, mostly for the ions' polarisation beyond it. The motion and its forces are only those within the cell. By the forces that set off that motion, the phonons' mean energy is 71 meV, and so the Huang–Rhys factor is 39. That makes the band 1.05 eV wide at half its height in the cold, and 1.12 eV at 300 K. The two states' parabolas cross 0.18 eV up, which is the classical barrier to capture without light. Any error in HSE06's gap passes into these energies. This capture is at the level (+2/+1), 4.19 eV above the valence-band top and 2.09 eV below the conduction-band bottom. That isn't among the levels above, since the state at a charge of +2 misses being stable by 0.42 eV where it comes nearest. In that state, with one unpaired electron and 38% of the atoms' spin on one B, it has 3 O at 1.43 to 1.48 Å.", "In the study in r²SCAN, the last electron at a charge of −3 is bound hardly more deeply, if at all, than one that traps itself in the perfect crystal, which gains perhaps 0.25 eV with its self-interaction avoided. So it may belong or pass to the host, and that charge may not be stable. HSE06 often makes so wide a gap too narrow, by a few tenths of an eV or, in the widest, by over 2 eV, so levels may lie further from one edge or both than is given, and one just inside the true gap may be missed."], "on DD-RSH-CAM": ["Our DFT code then relaxed the perfect cell and nine of the defect's structures in DD-RSH-CAM, on the same lattice. The perfect cell's atoms moved by up to 0.02 Å, which gained 0.08 eV, and the defect's structures were given the same moves beforehand. The valence-band top and the gap of 8.08 eV are DD-RSH-CAM's by our DFT code for the crystal's own cell, whose atoms were relaxed likewise, but on a k-mesh and with its symmetry kept. That widened the gap by 0.01 eV. DD-RSH-CAM's share of exact exchange falls from 100% at short range to 29% at long range, which is the inverse of the crystal's electronic permittivity, and is half way between at 0.3 Å.", "The study in r²SCAN has these doubts. The closed shell at a charge of −1 came out unstable beside a stable open one, from whose structure it may not have been started. So a lower form or spin of it may have been missed, and its energy and levels aren't settled. The hybrid started only from its structures, so a level beside a charge of −1 isn't settled here either.", "At each structure's end our DFT code searched for a lower electronic state, with the net spin free. The atoms were held in that search, so it can miss a state that is lower only once they have moved. For the states that count it found none more than 0.03 eV lower.", "With r²SCAN, VASP also relaxed the states that are stable or nearly so in a larger supercell, of 160 atoms whose images lie 12.0 Å apart, and corrected them likewise. That changed their energies by −0.01 eV at +3, +0.08 eV at +2, −0.04 eV at +1, −0.11 eV at 0, −0.07 eV at −1, −0.11 eV at −2 and −0.22 eV at −3. DD-RSH-CAM wasn't run in that cell, and its energies at those charges are given the same changes. A still larger cell might move a level by up to as much again, either way. Any other charge takes the change of the nearest one that was repeated.", "As the Fermi level rises through the gap, the defect's charge seems to go from +3 to +1, then −2, then −3. (+3/+1) lies 5.92 eV above the valence-band top and 2.16 eV below the conduction-band bottom. It takes more than one electron at once (negative U), and there the charge +2 lies 0.55 eV higher. (+1/−2) isn't settled, and came out 6.71 eV above the valence-band top and 1.37 eV below the conduction-band bottom. It takes more than one electron at once (negative U), and there the charge 0 lies 0.04 eV higher and −1 lies 0.28 eV higher. (−2/−3) lies 7.26 eV above the valence-band top and 0.81 eV below the conduction-band bottom.", "Counting from the valence-band top, the study from r²SCAN's energies, in HSE06's gap of 6.3 eV, has (+3/+1) at 4.51 eV; (+1/0) at 5.31 eV; (0/−2) at 5.44 eV; (−2/−3) at 6.06 eV. That puts (+3/+1) 1.75 eV, (+1/0) 0.94 eV, (0/−2) 0.82 eV and (−2/−3) 0.20 eV below HSE06's conduction-band bottom. Not all of that study's levels are settled.", "At a charge of +3, it has 4 O at 1.45 to 1.50 Å. At a charge of +1, it has 2 O at 1.35 to 1.43 Å. At a charge of −2, with one unpaired electron and 39% of the atoms' spin on one B, it has 1 O at 1.47 Å, and 2 O atoms have moved 1.3 to 1.7 Å away from it. At a charge of −3, it has 1 O at 1.54 Å, and 2 O atoms have moved 1.4 to 1.7 Å away from it.", "At a charge of −1 it can rearrange, but the best such structure that was found misses being stable by 0.28 eV where it comes nearest: it has 1 O at 1.34 Å, and one O atom has moved 1.3 Å away from it.", "The defect's own relaxation in DD-RSH-CAM gained 0.08 eV at +3, 0.05 eV at +2, 0.08 eV at +1, 0.06 eV at 0, 0.04 eV at −1, 0.04 eV at −2 and 0.05 eV at −3.", "The following capture's numbers are only for information, and aren't settled, since one of its two states isn't counted as stable. At a charge of −2 the defect can capture a hole from the valence-band top, which frees 6.43 eV. The atoms then rearrange, by 12.6 amu^½ Å in mass-weighted distance, and give 1.48 eV to phonons, so the emission peaks at 4.94 eV. Of that relaxation, 0.36 eV is the correction for the cell's size, mostly for the ions' polarisation beyond it. The motion and its forces are only those within the cell. An atom moves by 1.5 Å or more, even to the nearest copy of the final structure. Any error in DD-RSH-CAM's gap passes into these energies. So this capture's relaxation probably includes a step from one well to another, which one pair of parabolas doesn't describe, and no phonon energy, Huang–Rhys factor, barrier or width is given. This capture is at the level (−1/−2), 6.43 eV above the valence-band top and 1.65 eV below the conduction-band bottom. That isn't among the levels above, since the state at a charge of −1 misses being stable by 0.28 eV where it comes nearest. In that state, it has 1 O at 1.34 Å, and one O atom has moved 1.3 Å away from it.", "In the study in r²SCAN, the last electron at a charge of −3 is bound hardly more deeply, if at all, than one that traps itself in the perfect crystal, which gains perhaps 0.25 eV with its self-interaction avoided. So it may belong or pass to the host, and that charge may not be stable. In our tests on oxides of Zn, Cd or main-group metals, DD-RSH-CAM's gap was usually wider than the measured one, in nine of them by 0.7 eV on average. So this gap may be too wide, and levels may lie nearer one edge or both than is given."]}, "run_times": ["HSE06 single point, with a search for lower states, in our DFT code (80 atoms): 19 s on one H200.", "HSE06 relaxation, with a search for lower states, in our DFT code (80 atoms): 14 s on one H100.", "HSE06 band edges of the host in our DFT code (80 atoms): 66 s on 16 vCPUs (AMD EPYC).", "HSE06 relaxation of the host's own cell in our DFT code (80 atoms): 94 s on 8 vCPUs (AMD EPYC).", "HSE06 band edges of the host in our DFT code (80 atoms): 434 s on 8 vCPUs (Intel Xeon).", "HSE06 relaxation, with a search for lower states, in our DFT code, 10 runs (81 atoms): 302 to 2,056 s each on 8 vCPUs (AMD EPYC, Intel Xeon).", "DD-RSH-CAM single point, with a search for lower states, in our DFT code (80 atoms): 29 s on one H200.", "DD-RSH-CAM relaxation, with a search for lower states, in our DFT code (80 atoms): 17 s on one H200.", "DD-RSH-CAM band edges of the host in our DFT code (80 atoms): 80 s on 16 vCPUs (AMD EPYC).", "DD-RSH-CAM relaxation of the host's own cell in our DFT code (80 atoms): 570 s on 8 vCPUs (Intel Xeon).", "DD-RSH-CAM band edges of the host in our DFT code (80 atoms): 540 s on 8 vCPUs (Intel Xeon).", "DD-RSH-CAM relaxation, with a search for lower states, in our DFT code, 10 runs (81 atoms): 1,014 to 5,003 s each on 8 vCPUs (Intel Xeon).", "HSE06 single point, with a search for lower states, in our DFT code (81 atoms): 515 s on 8 vCPUs (Intel Xeon).", "DD-RSH-CAM single point, with a search for lower states, in our DFT code (81 atoms): 413 s on 8 vCPUs (Intel Xeon).", "HSE06 single point of a reference in our DFT code (12 atoms): 20 s on 8 vCPUs (AMD EPYC).", "r²SCAN single point, with a search for lower states, in our DFT code, 6 runs (80 to 81 atoms): 51 to 212 s each on 8 vCPUs (Intel Xeon).", "r²SCAN single point of a reference in our DFT code (12 atoms): 4 s on 8 vCPUs (AMD EPYC).", "G₀W₀ of the host in our DFT code (80 atoms): 156 s on 16 vCPUs (Intel Xeon).", "G₀W₀ of a doped supercell in our DFT code, 3 runs (81 atoms): 53 to 99 s each on 16 vCPUs (Intel Xeon)."]}